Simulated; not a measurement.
{"formula": "AgPb2PuO6", "space_group": "R3", "property": "band gap", "method": {"name": "HSE06, without phonons or spin–orbit coupling", "program": "dft", "known_error": "We have no test on such magnets, and in our tests on four magnetic dioxides of actinides HSE06 missed the measured gap by 0.3 eV on average."}, "notes": ["Whether the gap is direct is judged in the zone of the magnetic cell, which is twice as large as the crystal's primitive cell and folds its bands.", "Spin–orbit coupling, which is left out, may narrow this gap.", "In our tests on 186 insulators with lead, it took 0.3 eV off the gap in the median, and up to 1.4.", "HSE06 with spin–orbit coupling isn't set up here for magnets.", "The remaining notes are on the crystal's structure and ground state.", "A partly filled 5f shell has several states in r²SCAN, and a calculation can end in one that is up to 0.1 eV per atom above the lowest, with another gap and another ranking of the magnetic orders.", "r²SCAN puts the filled 5f levels of plutonium too high and the empty ones too low, so the real gap may be much wider than r²SCAN's, as it was by 1.5 to 2 eV in our tests of three dioxides.", "The ground state's two gaps alone don't show whether spin–orbit coupling has inverted the bands.", "r²SCAN can choose the wrong magnetic order, or give one to a crystal that really has none."], "caution": "The crystal's structure or ground state is in some doubt; see the notes after the results.", "structure": {"cell": {"a": 6.083, "c": 14.395}, "sites": [["Ag", "3a", 0, 0, 0], ["Pb", "3a", 0, 0, 0.2295], ["Pb", "3a", 0, 0, 0.7428], ["Pu", "3a", 0, 0, 0.5128], ["O", "9b", 0.0433, 0.7622, 0.5987], ["O", "9b", 0.0886, 0.3577, 0.106]], "relaxed_in": "r²SCAN", "starting_structure": "a calculated one from the Alexandria database"}, "values": {"band_gap_eV": 2.32, "gap_type": "indirect, but nearly direct", "least_direct_gap_eV": 2.34, "band_gap_with_spin_orbit_eV": null}, "ground_state": {"method": "r²SCAN", "program": "dft", "energy_above_hull_meV_per_atom": 83, "band_gap_eV": 1.34, "band_gap_with_spin_orbit_eV": 0.93, "magnetic_order": "antiferromagnetic"}, "notes_on_the_results": {"notes": ["The remaining notes are on the crystal's structure and ground state.", "The ground state's moments on plutonium are the spins alone, without the orbital moments that spin–orbit coupling brings. The real moments on plutonium, and their order, may be quite different, or they may vanish."]}, "run_times": {"this_property": ["HSE06 single point with band energies (20 atoms, 25 k-points, bands at 6 k-points, spin-polarised): 12 min on 16 vCPUs (Intel Xeon).", "PBEsol+U single point, 2 runs (20 atoms, 16 k-points, spin-polarised): 41 to 45 s each on 4 vCPUs (Intel Xeon).", "PBEsol+U search for the lowest filling of the orbitals (20 atoms, 16 k-points, spin-polarised, light settings): 36 s on 4 vCPUs (Intel Xeon).", "HSE06 single point (20 atoms, 25 k-points, spin-polarised): 3.7 min on 16 vCPUs (Intel Xeon).", "Together these used 4.3 vCPU-hours."]}}